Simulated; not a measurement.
{"property": "formation energy and charge levels of a defect in a 2D semiconductor or insulator", "host": "monolayer h-BN (honeycomb)", "formula": "BN", "defect": "Pt on a site of B", "symbol": "Pt_B", "series": ["Atoms on a site of B, in monolayer h-BN, with what is put in changing", "Monolayers with Pt on the site of a cation, with the host changing"], "method": "Plane-wave PAW DFT in our DFT code, on a free-standing monolayer that repeats only in its plane, with no symmetry and no vibrations. r²SCAN+rVV10 made 73 rough relaxations in a cell of 50 sites at one k-point, from different sites, remade bonds, random moves and net spins, and from the lowest neutral shapes among 120 relaxations in a learned potential. The search had no starts from the learned potential PET-MAD. In 3,051 other cases its starts gave a neutral form over 0.1 eV (4% of a typical gap) below the other first starts' in 1.0%, and such a form of another defect in 2.4%. That test covered only neutral states. r²SCAN+rVV10 relaxed the lowest few at each charge in the main cell of 162 sites at Γ, and HSE06, which has no dispersion here, relaxed the lowest few of those, and each charge's shape at the next. r²SCAN+rVV10 also tried HSE06's lowest. rev-vdW-DF2 relaxed only r²SCAN+rVV10's lowest, or failing that HSE06's. Each of these three functionals has its own lattice, which is held. Forces were brought under 0.025 eV/Å. The charges from −2 to +2 were tried. The screened hybrid is a single point on HSE06's structure. It is r²SCAN with a share of exact exchange that follows the sheet's calculated screening, from 18% at short range to 100% at long range. Spin–orbit coupling is only in the values that name it, which are single points with any moment along the normal. Each listed charge's lowest state in the main cell was tested by our DFT code's search for lower electronic states. A charged cell is corrected to a lone defect by our own form of the dielectric-slab correction (after Komsa and others, Phys. Rev. X 4, 031044), with r²SCAN+rVV10's static polarisabilities and the far atoms' potentials.", "lab_check_and_known_error": "This kind missed its lab check for levels, sites and ionisation energies, and passed it for the type of doping. The levels were measured by tunnelling in Mo and W dichalcogenides on substrates, while these sheets are free, and are themselves uncertain by 0.1 to 0.35 eV. With spin–orbit shifts added, HSE06's one-electron levels missed 21 measured depths by 0.30 eV on average (14% of the gap, against a mark of 10%), mostly by being shallower, and ordered 87% of clearly different pairs rightly. Its charge transition levels missed 12 by 0.29 eV (15%), the screened hybrid's by 0.27 (14%), and both ordered only 55% rightly. HSE06 had the measured type of doping in 24 of 26 cases, and the site, shape or spin in 10 of 14, some of them measured on thicker crystals, and two hosts' ionisation energies missed by 3% on average. Before doubtful measurements were set aside those were 25 of 29, 10 of 15 and, for three hosts, 6%. No formation energy was checked against a measurement. In r²SCAN+rVV10, and mostly in Mo and W dichalcogenides, a cell about twice as large moved formation energies and levels by 0.02 eV on average (under 1% of the mean energy or gap), though a shallow carrier's can move by 0.2. In that functional VASP repeated 49 formation energies to 0.02 eV on average (0.7% of their mean size), and 99 levels to under 0.01 eV (0.3% of the gap). In 59 cases from across this kind, a search with three times the starts found an HSE06 state that was over 0.1 eV lower (4% of a typical gap) at 10 of 195 charges, by up to 0.85 eV, though at none in a Mo or W dichalcogenide.", "definitions": "A defect counts as named while its guests stay near their sites and no other atom leaves its own by most of a bond. Other defects of the same atoms, such as swaps, weren't searched in full. Charge transition levels are thermodynamic, between the lowest shapes and spins found at each charge, and include the weakly screened energy of charging a sheet in vacuum. Of the band gaps, only the screened hybrid's and G₀W₀'s have that energy too, so a level just beyond another method's edge (a negative depth) can be inside a free sheet's gap. The screened hybrid's depths can be a few tenths of an eV too large, as its gap is mostly wider than G₀W₀'s and lacks spin–orbit coupling. A substrate or a dielectric would narrow the gap, and make donors and acceptors shallower. A carrier spreads over the cell if its mean weight on the outer half of the atoms is over 60% of that on all. A charge that is only such a carrier isn't counted, and a method that doesn't hold a charge has no value for its levels. A defect that is positive at mid-gap acts as a donor, and one that is negative as an acceptor, while a neutral one may still be a deep trap. There two charges are given where a level lies within 0.1 eV, and a neutral defect's spread carrier counts as given up. The screening length is 2π times the in-plane polarisability. One-electron levels are Kohn–Sham eigenvalues above that method's valence band, aligned by the far atoms with no charge correction. They're among the ten bands on either side of the last filled one, less those that spread over the cell. Without spin or spin–orbit coupling each holds two electrons. HSE06's solid reservoirs have r²SCAN+rVV10's cells, which are scaled to its own minimum unless they hold layers, chains or molecules. In a limit that is rich in one of the host's elements, the monolayer sets the other's, and no further compound is considered. A method in which the monolayer is unstable against its elements has no such limits. Heights count from the bent sheet, and nearest atoms are in Å from the defect's middle, with z along the normal. Moments are Hirshfeld's. A small v is a vacancy.", "notes": ["The bottom of this sheet's conduction band is a weakly bound state near the vacuum level, so depths from it are less sure.", "HSE06 suits metals poorly, so its formation energies that rest on metallic Pt are less sure, though the levels don't rest on that. In HSE06, r²SCAN+rVV10 and rev-vdW-DF2 that metal has a cohesion of about 4.9, 6.1 and 5.9 eV an atom.", "Pt_B(+1) bends or strains the whole cell, so its energy depends on the cell's size.", "Pt_B(-1) bends or strains the whole cell, so its energy depends on the cell's size.", "At the charge +2, r²SCAN+rVV10 didn't hold a further hole at the defect.", "At the charge -2, HSE06 didn't hold a further electron at the defect."], "host_values": {"lattice_constants_Å": {"HSE06": [2.495], "r²SCAN+rVV10": [2.499], "rev-vdW-DF2": [2.509]}, "bonds_in_HSE06_Å": {"B–N": [1.44]}, "band_gap_eV": {"HSE06": 5.67, "screened hybrid": 7.72, "r²SCAN+rVV10": 5.21, "rev-vdW-DF2": 4.36, "r²SCAN+rVV10 with spin–orbit coupling": 5.21, "G₀W₀ from r²SCAN, on HSE06's structure": 7.34}, "valence_band_from_the_vacuum_eV": {"HSE06": -6.57, "screened hybrid": -7.85, "r²SCAN+rVV10": -6.04, "rev-vdW-DF2": -5.97, "r²SCAN+rVV10 with spin–orbit coupling": -6.04}, "static_screening_length_in_r²SCAN+rVV10_Å": 8.6, "formation_energy_eV_per_formula_unit": {"HSE06": -2.67, "r²SCAN+rVV10": -2.69, "rev-vdW-DF2": -2.55}}, "formation_energy_when_neutral_eV": {"caution": "Some of these results are doubtful; see the notes after them.", "from fcc Pt and α-B": {"HSE06": 8.7, "r²SCAN+rVV10": 9.01, "rev-vdW-DF2": 8.67}, "on the two limits": "They are lower bounds, since a guest's own compounds with the host's elements may form first, which can raise them by several eV.", "B-rich, with Pt from fcc Pt": {"HSE06": 8.7, "r²SCAN+rVV10": 9.01, "rev-vdW-DF2": 8.67}, "N-rich, with Pt from fcc Pt": {"HSE06": 6.03, "r²SCAN+rVV10": 6.32, "rev-vdW-DF2": 6.12}, "notes_on_the_results": {"caution": ["The defect bends or strains the whole cell, so its energies depend on the cell's size, and a substrate would change them."]}}, "charge_with_the_Fermi_level_at_mid_gap": {"HSE06": "0", "screened hybrid": "0", "r²SCAN+rVV10": "0", "rev-vdW-DF2": "0"}, "charges_stable_within_the_gap": {"HSE06": [1, 0, -1], "screened hybrid": [1, 0, -1]}, "charge_transition_levels": [{"transition": "(+1/0)", "from_the_vacuum_eV": {"HSE06": -5.73, "screened hybrid": -5.86, "r²SCAN+rVV10": -5.57, "rev-vdW-DF2": -5.68, "r²SCAN+rVV10 with spin–orbit coupling": -5.56}, "above_the_valence_band_eV": {"HSE06": 0.84, "screened hybrid": 1.98, "r²SCAN+rVV10": 0.47, "rev-vdW-DF2": 0.29, "r²SCAN+rVV10 with spin–orbit coupling": 0.48}, "below_the_conduction_band_eV": {"HSE06": 4.83, "screened hybrid": 5.74, "r²SCAN+rVV10": 4.73, "rev-vdW-DF2": 4.07, "r²SCAN+rVV10 with spin–orbit coupling": 4.73}}, {"transition": "(0/-1)", "from_the_vacuum_eV": {"HSE06": -2.87, "screened hybrid": -3.0, "r²SCAN+rVV10": -2.79, "rev-vdW-DF2": -2.92, "r²SCAN+rVV10 with spin–orbit coupling": -2.72}, "above_the_valence_band_eV": {"HSE06": 3.7, "screened hybrid": 4.85, "r²SCAN+rVV10": 3.25, "rev-vdW-DF2": 3.05, "r²SCAN+rVV10 with spin–orbit coupling": 3.32}, "below_the_conduction_band_eV": {"HSE06": 1.97, "screened hybrid": 2.87, "r²SCAN+rVV10": 1.95, "rev-vdW-DF2": 1.31, "r²SCAN+rVV10 with spin–orbit coupling": 1.88}}], "agreement_of_the_methods": "HSE06, r²SCAN+rVV10 and rev-vdW-DF2 agree on the sign of the formation energy from the elements, and span 0.34 eV, or 4% of the largest. HSE06, screened hybrid, r²SCAN+rVV10 and rev-vdW-DF2 agree on its charge at mid-gap. From the vacuum, the 4 functionals' (+1/0) levels span 0.29 eV, or 5% of HSE06's gap. From the vacuum, the 4 functionals' (0/-1) levels span 0.21 eV, or 4% of HSE06's gap.", "states": [{"charge": 1, "method": "HSE06", "net_spin_μB": 0, "structure": "One Pt lies 1.13 Å along the normal from a site of B, with 3 N at 1.89 Å. The sheet bends by 0.8 Å across the cell.", "Bader_charges_e": ["Pt +1.04"], "one_electron_levels_in_the_gap_eV": {"HSE06": ["1.56 (×2): empty, 49% on Pt, 43% on N, 8% on B", "3.37: empty, 63% on Pt, 26% on N, 10% on B", "5.48: empty, 75% on B, 24% on N", "5.65 (×2): empty, 70% on B, 28% on N"], "r²SCAN+rVV10 with spin–orbit coupling": ["0.61 (×2): empty", "0.87 (×2): empty", "2.70 (×2): empty", "4.73 (×2): empty", "4.91 (×4): empty", "5.11 (×2): empty", "5.20 (×4): empty"]}, "charge_correction_eV": 0.93, "nearest_atoms": ["Pt 0.00 0.00 1.90", "N 0.00 1.66 1.01", "N 1.44 -0.83 1.01", "N -1.44 -0.83 1.01", "B -1.29 2.22 0.65", "B 1.28 -2.23 0.66", "B 2.57 0.00 0.65", "B 1.29 2.22 0.65", "B -2.57 0.00 0.66", "B -1.28 -2.23 0.66", "N 2.51 1.45 0.61", "N -2.51 1.45 0.61", "N 0.00 -2.89 0.61"]}, {"charge": 0, "method": "HSE06", "net_spin_μB": 1, "structure": "One Pt lies 1.22 Å along the normal and 0.05 Å sideways from a site of B, with 3 N at 1.90, 1.92 and 1.99 Å. The sheet bends by 1.0 Å across the cell.", "largest_moments_μB": ["Pt 0.59", "N 0.21", "N 0.07"], "Bader_charges_e": ["Pt +0.84"], "one_electron_levels_in_the_gap_eV": {"HSE06": ["0.08: up, filled, 66% on N, 25% on Pt, 9% on B", "1.48: up, filled, 47% on Pt, 45% on N, 8% on B", "3.10: up, empty, 54% on Pt, 39% on N, 8% on B", "4.36: up, empty, 64% on Pt, 25% on N, 11% on B", "0.10 (×2): down, filled, 80% on N, 11% on B, 10% on Pt", "0.25: down, filled, 62% on N, 29% on Pt, 9% on B", "3.39: down, empty, 54% on Pt, 38% on N, 8% on B", "3.69: down, empty, 54% on Pt, 37% on N, 9% on B", "4.71: down, empty, 62% on Pt, 26% on N, 13% on B"], "r²SCAN+rVV10 with spin–orbit coupling": ["0.08: filled", "0.13 (×2): filled", "0.35 (×2): filled", "1.60: filled", "2.20: empty", "2.46: empty", "2.87: empty", "3.53: empty", "3.97: empty"]}, "nearest_atoms": ["Pt 0.02 0.01 2.10", "N 1.42 -0.81 1.10", "N 0.02 1.66 1.12", "N -1.53 -0.89 1.24", "B 1.24 -2.20 0.77", "B -1.28 2.19 0.77", "B 2.54 0.00 0.73", "B 1.27 2.22 0.73", "B -2.59 -0.05 0.81", "B -1.35 -2.23 0.81", "N -2.52 1.42 0.75", "N -0.04 -2.90 0.74", "N 2.50 1.45 0.67"]}, {"charge": -1, "method": "HSE06", "net_spin_μB": 2, "structure": "One Pt lies 1.36 Å along the normal from a site of B, with 3 N at 2.01 Å. The sheet bends by 1.1 Å across the cell.", "largest_moments_μB": ["Pt 1.33", "N 0.16", "N 0.16", "N 0.16"], "Bader_charges_e": ["Pt +0.59"], "one_electron_levels_in_the_gap_eV": {"HSE06": ["1.14 (×2): up, filled, 46% on N, 41% on Pt, 13% on B", "1.54: up, filled, 47% on Pt, 44% on N, 9% on B", "2.95 (×2): up, filled, 52% on Pt, 40% on N, 7% on B", "5.13: up, empty, 62% on Pt, 25% on N, 14% on B", "0.17 (×2): down, filled, 75% on N, 14% on Pt, 11% on B", "1.48 (×2): down, filled, 48% on Pt, 39% on N, 13% on B", "1.91: down, filled, 51% on Pt, 40% on N, 9% on B", "5.56 (×2): down, empty, 58% on Pt, 31% on N, 11% on B"], "r²SCAN+rVV10 with spin–orbit coupling": ["0.14: filled", "0.18: filled", "0.23 (×2): filled", "1.14: filled", "1.36: filled", "1.45: filled", "1.54: filled", "2.02 (×2): filled", "2.98: filled", "3.18: filled", "4.25: empty", "4.58: empty", "4.75: empty"]}, "charge_correction_eV": 0.92, "nearest_atoms": ["Pt 0.00 0.00 2.32", "N 0.00 1.71 1.26", "N 1.48 -0.85 1.26", "N -1.48 -0.85 1.26", "B -1.25 2.22 0.84", "B 1.25 2.22 0.85", "B -2.55 -0.03 0.84", "B 1.30 -2.19 0.85", "B 2.55 -0.03 0.85", "B -1.30 -2.19 0.85", "N -2.50 1.45 0.78", "N 2.51 1.45 0.78", "N 0.00 -2.89 0.78"]}], "run_times": ["r²SCAN+rVV10 single point in our DFT code (50 atoms): 9 s on 4 vCPUs (AMD EPYC).", "r²SCAN+rVV10 rough relaxations of the search, up to eight in turn, in our DFT code, 19 runs (50 atoms): 34 to 4,729 s each on 4 vCPUs (AMD EPYC 9755).", "relaxations with a learned potential, and not DFT (50 atoms): 7 s on one shared H100.", "r²SCAN+rVV10 single point in our DFT code, 5 runs (162 atoms): 28 to 142 s each on 16 vCPUs (AMD EPYC, AMD EPYC 9755).", "r²SCAN+rVV10 relaxation in our DFT code, 8 runs (162 atoms): 179 to 1,923 s each on 16 vCPUs (AMD EPYC 9755).", "HSE06 single point in our DFT code (162 atoms): 16 s on one H200.", "HSE06 relaxation in our DFT code, 4 runs (162 atoms): 14 to 64 s each on one H100.", "HSE06 search for a lower electronic state in our DFT code, 3 runs (162 atoms): 31 to 37 s each on one H100.", "r²SCAN+rVV10 search for a lower electronic state in our DFT code, 3 runs (162 atoms): 237 to 351 s each on 16 vCPUs (AMD EPYC 9755).", "screened hybrid single point in our DFT code (162 atoms): 33 s on one H200.", "screened hybrid single point with a search for a lower electronic state in our DFT code, 3 runs (162 atoms): 42 to 127 s each on one H100.", "rev-vdW-DF2 single point in our DFT code (162 atoms): 27 s on 16 vCPUs (AMD EPYC).", "rev-vdW-DF2 relaxation with a search for a lower electronic state in our DFT code, 3 runs (162 atoms): 146 to 453 s each on 16 vCPUs (AMD EPYC 9755).", "r²SCAN+rVV10 spin–orbit single point in our DFT code (162 atoms): 14 s on one H200.", "r²SCAN+rVV10 spin–orbit single point with a search for a lower electronic state in our DFT code, 3 runs (162 atoms): 24 to 35 s each on one H100."]}